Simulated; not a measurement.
{"formula": "Ce3AmZr4O14", "space_group": "R-3m", "property": "a calculation that gave no result", "of": {"calculation": "small strains"}, "method": {"name": "small strains, for the crystal as relaxed in r²SCAN+U (U = 1 eV on Ce)", "program": "The DFT code for the ground state"}, "notes": ["The remaining notes are on the crystal's structure and ground state.", "One compound that might be among its lowest competing phases, Ce₅Am₁₁O₂₄ (structure by analogy, space group P1, with 40 atoms in its primitive cell), went uncalculated, so the energy above the hull may be too low.", "Nearly all the compounds of Am from which the hull is built are copies of like elements' compounds, so a missing competing phase is likelier than usual.", "A partly filled 5f shell has several states in r²SCAN, and a calculation can end in one that is up to 0.1 eV per atom above the lowest, with another gap and another ranking of the magnetic orders. In our tests against measurement, r²SCAN bound trivalent americium too weakly, by about 0.8 eV for each Am atom, and tetravalent by 0.4. So it can make americium divalent where it really isn't.", "The ground state's moments on americium are the spins alone, without the orbital moments that spin–orbit coupling brings. In trivalent americium, the usual kind, the orbital moment cancels the spin, so americium may really have no moment.", "r²SCAN puts the filled 5f levels of americium too high and the empty ones too low, so the real gap may be much wider than r²SCAN's, as it was by 1.5 to 2 eV in our tests of three dioxides.", "The ground state's two gaps alone don't show whether spin–orbit coupling has inverted the bands.", "r²SCAN+U can choose the wrong magnetic order, or give one to a crystal that really has none."], "caution": "The crystal's structure or ground state is in some doubt; see the notes after the results.", "structure": {"cell": {"a": 7.58, "c": 18.626}, "sites": [["Ce", "9d", 0.5, 0, 0.5], ["Am", "3a", 0, 0, 0], ["Zr", "3b", 0, 0, 0.5], ["Zr", "9e", 0.5, 0, 0], ["O", "6c", 0, 0, 0.1239], ["O", "18h", 0.1389, 0.8611, 0.4443], ["O", "18h", 0.1395, 0.8605, 0.6945]], "relaxed_in": "r²SCAN+U (U = 1 eV on Ce)", "starting_structure": "a guess, made by putting other elements into another crystal's structure, with its cell estimated from like compounds, by learned potentials and a fit to DFT's volumes"}, "ground_state": {"method": "r²SCAN+U", "program": "dft", "energy_above_hull_meV_per_atom": 0, "magnetic_order": "ferromagnetic", "kind_of_order_is_decided_in_this_method": false}, "notes_on_the_results": {"notes": ["A strained cell's electrons did not reach self-consistency.", "The remaining notes are on the crystal's structure and ground state.", "The magnetic order is undecided, since the lowest states are too close to rank with confidence."]}, "run_times": {"this_calculation": ["r²SCAN+U relaxation in a fixed cell for the elastic constants, with its SCF unconverged, 7 runs (22 atoms, 9×9×9 k-mesh, spin-polarised): 7.8 to 30 min each on 16 vCPUs, summing to 2.0 h.", "r²SCAN+U relaxation in a fixed cell for the elastic constants, 2 runs (22 atoms, 9×9×9 k-mesh, spin-polarised, 4 steps): 29 to 31 min each on 16 vCPUs (AMD EPYC).", "Together these used 48 vCPU-hours."]}}